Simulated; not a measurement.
{"formula": "Pd(AsF6)2", "space_group": "P-1", "property": "magnetic ordering temperature, exchange couplings and magnons", "method": {"name": "r²SCAN+rVV10 fit to collinear orders' energies, with a classical Monte Carlo", "program": "The DFT code and UppASD 6.0.2", "known_error": "On insulators in our tests, it came within a quarter of the measured ordering temperature for 8 of 17, and was mostly too high."}, "notes": ["These values belong to the calculated collinear order, which may well not be the real one, and another order would have others.", "The couplings are from the energies of collinear orders, with the relaxed crystal held. 14 runs were made, in cells of up to 30 atoms. The k-meshes have 24 to 36 points.", "The model leaves out anisotropy, which can hold a collinear order against a small gain.", "The Curie–Weiss temperature is much rougher than an ordering temperature, and can have the wrong sign where couplings compete.", "A coupling's neighbours are the number of such pairs that an atom of its first site has, on average.", "With the same couplings, quantum spins S would have mean-field and Curie–Weiss temperatures (S + 1)/S times as large as these classical ones.", "The remaining notes are on the crystal's structure and ground state.", "Without a U, the gap in r²SCAN+rVV10 of a compound with moments on an open d shell can be several times too narrow.", "r²SCAN+rVV10 can choose the wrong magnetic order, or give one to a crystal that really has none."], "caution": "Some of these results are doubtful; see the notes after them.", "values": {"neel_temperature_K": null, "mean_field_temperature_K": null, "curie_weiss_temperature_K": -4.2, "model_keeps_the_order": false, "magnon_bandwidth_meV": null, "mean_spins_with_what_they_induce_μB": {"Pd": 2.0}, "chief_couplings": [{"pair": "Pd–Pd", "distance_Å": 4.86, "neighbours": 2, "spins": "parallel", "J_meV": 0.15}, {"pair": "Pd–Pd", "distance_Å": 5.29, "neighbours": 2, "spins": "opposed", "J_meV": -0.36}, {"pair": "Pd–Pd", "distance_Å": 5.33, "neighbours": 2, "spins": "opposed", "J_meV": -0.32}, {"pair": "Pd–Pd", "distance_Å": 8.38, "neighbours": 2, "spins": "parallel", "J_meV": -0.01}]}, "structure": {"cell": {"a": 4.863, "b": 5.332, "c": 8.385, "alpha": 105.23, "beta": 90.36, "gamma": 117.65}, "sites": [["Pd", "1a", 0, 0, 0], ["As", "2i", 0.2461, 0.487, 0.7352], ["F", "2i", -0.0205, 0.2812, 0.8583], ["F", "2i", 0.0201, 0.732, 0.4386], ["F", "2i", 0.0624, 0.716, 0.7803], ["F", "2i", 0.4203, 0.2711, 0.721], ["F", "2i", 0.4872, 0.2767, 0.357], ["F", "2i", 0.5082, 0.2775, 0.0643]], "relaxed_in": "r²SCAN+rVV10", "starting_structure": "a calculated one from the Materials Cloud three-dimensional crystals database, as copied in the data set Massive Atomic Diversity"}, "ground_state": {"method": "r²SCAN+rVV10", "program": "dft", "energy_above_hull_meV_per_atom": 0, "magnetic_order": "antiferromagnetic"}, "notes_on_the_results": {"notes": ["They are fitted to E = −Σ J e·e over pairs of unit vectors, so a positive J favours parallel spins. There are 6 couplings, out to 8.7 Å, which take in those of longer bonds. Of the couplings, 2 are too small to tell from none, and taken as none. The fit misses the energies by 0.00 meV per spin, where those energies span 1.4 meV per spin.", "All of one atom's couplings add up to: Pd +1.64 meV. In such a sum each counts as positive where it favours this order. In the model, parallel spins lie 1.4 meV per spin above this order, with the structure held.", "Cooled in UppASD, the model ends in another collinear order, 0.02 meV per spin below this order. That gain is 2.2% of the cooled state's energy. In that state the Pd–Pd pairs at 8.38 Å that are parallel in this order have a mean cosine of −1.00.", "In a classical Monte Carlo (UppASD) the cooled state orders at 3.6 K, against 6.5 K in mean field. Since that state isn't the collinear order that was calculated, neither of its temperatures is given as a value. Its layers or chains are hardly coupled, or their couplings cancel, and a lone layer or chain of such spins never quite orders. So the Monte Carlo's figure is only an estimate: the temperature at which the order spreads across the finite sample that was simulated, or across one of its layers. Whether and where the real crystal orders would depend on its anisotropy and on quantum fluctuations, which are left out."]}, "run_times": {"this_property": ["r²SCAN+rVV10 single point, 14 runs (30 atoms, spin-polarised): from 20 s to 50 s (both of those: 36 k-points) on 16 vCPUs, summing to 8.2 min.", "UppASD, classical Heisenberg Monte Carlo temperature scan with the model's ground state (2 spins and 8 couplings per cell, supercells of some thousands of spins): 29 s on 16 vCPUs (Intel Xeon).", "Together these used 2.3 vCPU-hours."]}}